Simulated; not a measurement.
{"formula": "Sc2Ni", "space_group": "Fd-3m", "property": "pair of antisites", "of": {"defect": "Ni and Sc on each other's sites", "charge": 0}, "method": {"name": "r²SCAN supercell, relaxed in a fixed cell", "program": "dft", "known_error": "It wasn't checked against measurement; in our tests larger cells changed it by up to 0.52 eV, and may change it by more where the two atoms aren't neighbours or leave their sites."}, "notes": ["An element's sites are numbered in the order in which the structure lists them.", "The remaining notes are on the crystal's structure and ground state.", "A real form can lie above another if it is made at high pressure or temperature. DFT can also misrank two forms, as r²SCAN puts rutile above anatase, and hcp Co above bcc."], "caution": "The crystal's structure or ground state is in some doubt; see the notes after the results.", "values": {"energy_to_exchange_two_nearby_atoms_eV": null}, "structure": {"origin_choice": 2, "cell": {"a": 12.063}, "sites": [["Sc", "16c", 0, 0, 0], ["Sc", "48f", 0.4389, 0.125, 0.125], ["Ni", "32e", 0.2097, 0.2097, 0.2097]], "relaxed_in": "r²SCAN", "starting_structure": "a calculated one from the Materials Project"}, "ground_state": {"method": "r²SCAN", "program": "dft", "energy_above_hull_meV_per_atom": 16, "magnetic_order": "none"}, "notes_on_the_results": {"notes": ["Its energy isn't settled. Of the 56 atoms over 5.0 Å away, it moves 1 by more than the 0.5 Å that is allowed. The largest such move is Ni's 0.53 Å, so the supercell may be too small for it, or the crystal unstable. In a supercell of 96 atoms that repeats every 12.1 Å, the calculation gave 0.77 eV for the exchange of Ni–Sc1 (2.62 Å). A lone swap's energy in this crystal may be very different, so nothing here counts as a value. A learned potential (PET-OMat) gave DFT its first guess.", "The remaining notes are on the crystal's structure and ground state.", "The crystal lies 16 meV per atom above another structure of this formula, one built by analogy with a form of Sc₂Pt, in space group Pnma."]}, "run_times": {"this_property": ["The learned potential PET-OMat, relaxations of a supercell with an antisite pair (96 atoms, 3 defect positions): 52 s on 16 vCPUs (AMD EPYC).", "r²SCAN relaxation in a fixed cell, 3 runs (96 atoms, 3×3×3 k-mesh): from 5.3 min (7 steps) to 28 min (spin-polarised, 5 steps) on 16 vCPUs (Intel Xeon), summing to 41 min.", "r²SCAN relaxation in a fixed cell (96 atoms, 3×3×3 k-mesh, 9 steps): 16 s on one H100 GPU.", "r²SCAN single point, 4 runs (96 atoms): from 18 s to 23 s (both of those: 3×3×3 k-mesh, spin-polarised) on one H100 GPU, summing to 82 s.", "r²SCAN single point (96 atoms, 3×3×3 k-mesh, spin-polarised): 13 min on 16 vCPUs (AMD EPYC).", "r²SCAN single point, 2 runs (24 atoms): 21 s (108 k-points) and 94 s (500 k-points) on 4 vCPUs (Intel Xeon).", "Together these used 15 vCPU-hours and 98 s of an H100.", "Its runs, timed or not, include those on the perfect crystal."]}}